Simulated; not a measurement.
{"formula": "MgRh2Zn2", "space_group": "C2/m", "property": "orbital make-up of the electronic states", "method": {"name": "r²SCAN, with Löwdin's projections of the states", "program": "our DFT code", "known_error": "In our tests on 61 crystals, our DFT code and VASP agreed within 0.05 eV on a centre and 1 point on a share nine times in ten, but another choice of orbitals often changes a share by 10 to 60% of itself, and typically moves a centre by 0.1 eV, or by 0.3 for an early metal's d and 0.7 for a metal's p."}, "notes": ["Our DFT code projects the states on free atoms' orbitals, made orthogonal by Löwdin's method, and our own script averages over energy, so counts and shares are approximate.", "A shell's centre is the mean energy of the middle 80% of its filled states, over all its element's atoms, and its marks are the means around their 10% and 90% points. Its count includes its share of the bonds, so a formally empty shell has one too.", "In our tests against measurement (in arXiv:1505.05245 and arXiv:2007.11150), r²SCAN put the d states of Zn and Cd 1.6 to 3.2 eV too high.", "Energies are from the Fermi level, and states are counted down to −12 eV, or −17 for Zn 3d. A shell may have gaps between its marks, so its centre is a mean and needn't be a level. Weight in a distant band can pull a mark far out, and the centre too.", "Densities of states are of both spins, and are converged to about 5%, except beside narrow peaks and in dips. Those at the Fermi level are averaged over about 0.1 eV, so beside a steep edge they take in its tail.", "The rest of the states lies in shells that aren't named, such as most elements' outer s, or in no orbital, as between the atoms. Most metals' empty p shells aren't projected on, so their neighbours' counts and shares take in part of that weight."], "structure": {"cell": {"a": 8.341, "b": 4.017, "c": 5.942, "beta": 134.26}, "sites": [["Mg", "2a", 0, 0, 0], ["Rh", "4i", 0.4337, 0, 0.2234], ["Zn", "4i", 0.1943, 0, 0.622]], "relaxed_in": "r²SCAN", "starting_structure": "a calculated one from the Alexandria database"}, "values": {"filled_shells": {"Rh 4d": {"electrons_per_atom": 8.8, "centre_eV": -2.15, "lower_mark_eV": -4.2, "upper_mark_eV": -0.7}, "Zn 3d": {"electrons_per_atom": 10.0, "centre_eV": -7.24, "lower_mark_eV": -7.6, "upper_mark_eV": -6.8}}, "states_at_the_fermi_level_per_eV_per_atom": 0.46, "mean_states_per_eV_per_atom_in_ranges_from_the_fermi_level": {"−1.5 to 0 eV": 0.96, "−0.3 to 0 eV": 0.52, "0 to 0.3 eV": 0.36, "0 to 1.5 eV": 0.37}, "shares_at_the_fermi_level_percent": {"Rh 4d": 65, "Zn 3d": 1, "the rest": 34}, "states_at_the_fermi_level_per_eV_per_atom_of_its_element": {"Rh 4d": 0.75, "Zn 3d": 0.014}}, "ground_state": {"method": "r²SCAN", "program": "our DFT code", "energy_above_hull_meV_per_atom": 93, "magnetic_order": "none"}, "notes_on_the_results": {"notes": ["Within 1.5 eV of the Fermi level the density of states, per eV and atom and averaged over about 0.1 eV, is highest (1.48) at −1.10 eV. It stays above half of that from −1.63 to −0.43 eV, which reaches beyond those 1.5 eV. Within 1.5 eV of the Fermi level it is lowest (0.31) at the upper end of that range."]}, "run_times": {"this_property": ["Our DFT code, r²SCAN single point with density of states (5 atoms, 11×11×11 k-mesh, 20×20×20 k-mesh for the density of states): 56 s on 16 vCPUs (Intel Xeon)."]}}